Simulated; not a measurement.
{"formula": "CsNO2", "space_group": "P3_121", "property": "Bader charges", "method": {"name": "r²SCAN, with Bader's analysis of the density", "program": "our DFT code", "known_error": "In our tests on over 100 crystals, our DFT code's and VASP's mean charges of an element differed by 0.01 e in the median, and by about 0.3 e at most, in perchlorates, where our DFT code's match a calculation with all the electrons."}, "notes": ["A Bader charge is not an oxidation state: in a salt it's usually smaller, and in an alloy it also counts how the atoms share the space.", "Our own script averages the atoms' charges, and gives any maximum of the density on a bond between two like atoms of a non-metal or metalloid to those atoms.", "The remaining notes are on the crystal's structure and ground state.", "The gap in r²SCAN is typically 20 to 30% too narrow, by our tests."], "structure": {"cell": {"a": 5.934, "c": 7.889}, "sites": [["Cs", "3a", 0.303, 0, "1/3"], ["N", "3b", 0.3166, 0, "5/6"], ["O", "6c", 0.1087, 0.4847, 0.0524]], "relaxed_in": "r²SCAN", "starting_structure": "a calculated one from the Materials Project"}, "values": {"mean_charges_e": {"Cs": 0.9, "N": 0.46, "O": -0.68}, "mean_basin_volumes_Å3": {"Cs": 35.8, "N": 12.1, "O": 16.2}}, "ground_state": {"method": "r²SCAN", "program": "our DFT code", "energy_above_hull_meV_per_atom": 0, "magnetic_order": "none"}, "run_times": {"this_property": ["Our DFT code, r²SCAN single point with Bader charges (12 atoms, 240 k-points): 15 s on 4 vCPUs (AMD EPYC)."]}}